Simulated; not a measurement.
{"what": "The least recoil energy that knocks H off a surface, as in sputtering and in the ion step of plasma atomic layer etching", "surface": "bare Si(100), with buckled dimers (p(2×2)), then modified (added HCl: 4 in the cell, or 3.4 per nm²)", "kick": "It's given to the H atom, along the outward normal.", "series": "Other records change the material, its ending, the modifier, its coverage, the kicked atoms or the angle.", "method": "Born–Oppenheimer molecular dynamics in plane-wave PAW DFT, with r²SCAN in VASP, a cutoff of 400 eV and no dipole correction. It has a shifted 2×2 mesh, Gaussian smearing of 0.08 eV, whose free energy it follows, and the PAW files Cl, H and Si.", "search": "The kicked atoms are given one common velocity, and the rest start still, at 0 K. Velocity Verlet moves them on VASP's forces, with no thermostat and a time step that keeps each move under about 0.1 Å. As bonds stretch, the electrons are solved again from spin-polarised starts, and a lower state is taken. A trial near the threshold then goes back to about where that state became the lower. The energy that it still gains is added to the outward motion of the kicked atoms and their ligands. A trial ends once the leading atom has turned back, or has come clear, with whatever it carries, by 2.5 Å more than the covalent radii's sum and at least 4 Å, or by 0.8 Å less once it's over the whole slab and pulled by under 0.2 eV/Å. One that does neither in 1.6 ps or 700 steps, or that nears the slab's next image, counts as not leaving. One that is clear counts as leaving if it has energy to spare. That is its kinetic energy along the normal, less the binding that remains and the numerical drift of the total energy, of which a hot molecule, or one with atoms that weren't kicked, is charged only its rise's share. The binding comes from the slab and the fragment calculated apart, each neutral and as it stands. Kicks are tried until one that takes it off and one that doesn't lie within 6%. That assumes that a stronger kick never does less, which can fail where the atom runs into others or can take them with it. Where that seemed likely, a weaker kick was tried too.", "limits": "This is one site and one direction, and counts only the first flight. What leaves is taken to be neutral, and the electrons stay in their lowest state that was found. Their total spin is free to change, which a real flight may be too quick for, and would then cost more. There are no vibrations, which would spread the threshold, and no spin–orbit coupling, which would lower it for a heavy open-shell atom. It isn't the ion energy at which sputtering begins, since an ion passes on only part of its energy, and that has to be turned outwards.", "check_against_measurements": "Three thresholds in r²SCAN were checked against electron-beam damage. A threshold's largest part is the energy to free an atom, which was checked by 24 elements' cohesive energies, without zero-point or spin–orbit terms. In r²SCAN those are a mean of 0.36 eV (6%) off, and the differences between elements 0.51 eV (25%), of which 94% have the right sign. The three thresholds meet the marks that were set beforehand, but those differences miss theirs, of 20%, so a comparison between elemental solids is rough. Its bonds to other elements weren't checked.", "slab": "Cl₄H₂₀Si₅₆, over 118 Å². The slab was cut from the bulk crystal, with 7 atomic layers and an H-capped back. The lowest 2 layers and their H are held. Of the surface before its modification: The p(2×2) buckling stands in for the real face's closely related c(4×2). The modified layer is the lowest, in r²SCAN+rVV10 in our DFT code, of those that learned potentials proposed after 8,499 trial structures. A plasma leaves a layer that is less ordered, and often thicker. Its lattice is r²SCAN+rVV10's, from our DFT code. Its free atoms were relaxed in r²SCAN in VASP, to a largest force of 0.02 eV/Å.", "threshold_in_r²SCAN": {"eV": 3.62, "between_eV": [3.528, 3.722], "found": "as the middle of those two kicks, to within 2.7%", "the_H_leaves_just_above_it_as": "H", "ratio_to_the_frozen_removal_energy": 1.03}, "the_kicked_atoms": {"about": "In r²SCAN, before the kick. Bonds are judged by distance, up to 1.25 times the covalent radii's sum, but none is counted between a compound's cations, and only one for an H on a non-metal. Bader's charges scatter by about 0.1 e between like atoms, and divide a bond between the host's own atoms unreliably.", "kicked_mass_Da": 1.0, "depth_of_the_H_under_the_highest_atom_Å": 0.52, "bonds_to_the_rest_Å": {"H–Si": [1.49]}, "Bader_charges_e": {"the_kicked_H": -0.6, "mean_of_the_atoms_that_hold_it": {"Si": 0.61}}, "the_slab's_gap_on_these_k_points_eV": 1.63}, "frozen_removal_energy": {"about": "The energy to take the kicked atoms far away with every atom frozen, theirs and the slab's, as single points on the r²SCAN structure. The slab and the free atoms are each neutral, and each the lowest that a few starting spins led to. The other methods start from r²SCAN's electronic states, and only rVV10 has long-range dispersion. Nothing relaxes, so it's more than a desorption energy.", "eV": {"r²SCAN": 3.52, "r²SCAN+rVV10": 3.53, "PBEsol": 3.52, "RPBE": 3.36, "HSE06": 3.5}, "the_methods": "agree that it costs energy", "spread_eV": 0.17, "spread_%_of_r²SCAN's": 4.8, "moments_in_r²SCAN_μB": {"free H": 1, "the slab that is left": 1.0}}, "trials_in_r²SCAN": [{"kick_eV": 3.528, "outcome": "the H turned back", "after_fs": 42, "steps_calculated": 35, "highest_rise_Å": 2.18, "gained_by_changes_of_spin_state_eV": 0.04, "drift_of_the_total_energy_%_of_the_kick": 0.0}, {"kick_eV": 3.722, "outcome": "H leaves", "after_fs": 19, "steps_calculated": 27, "highest_rise_Å": 2.28, "kinetic_energy_along_the_normal_eV": 0.19, "binding_that_remains_eV": 0.09, "spare_eV": 0.09, "gained_by_changes_of_spin_state_eV": 0.01, "drift_of_the_total_energy_%_of_the_kick": 0.1}, {"kick_eV": 5.222, "outcome": "H leaves", "after_fs": 10, "steps_calculated": 26, "highest_rise_Å": 2.3, "kinetic_energy_along_the_normal_eV": 1.73, "binding_that_remains_eV": 0.08, "spare_eV": 1.64, "gained_by_changes_of_spin_state_eV": 0.01, "drift_of_the_total_energy_%_of_the_kick": 0.1}], "the_slowest_flight_that_left": {"about": "In r²SCAN, after the kick of 3.722 eV. The rise, the kinetic energy and the pull are along the normal, for the centre of mass of the kicked atoms with any ligands that hung on them, less any that have broken away. Their moment is that within the PAW spheres, which hold only part of it.", "columns": ["fs", "rise_Å", "kinetic_energy_eV", "the_cell's_potential_energy_eV", "pull_back_eV_per_Å", "moment_μB"], "rows": [[2.13, 0.53, 2.61, 1.11, 2.96, 0.0], [4.94, 1.05, 1.17, 2.51, 2.46, 0.0], [9.17, 1.56, 0.5, 3.14, 0.8, 0.33], [15.22, 2.05, 0.24, 3.39, 0.31, 0.36]], "hardest_pull_eV_per_Å": 2.96, "at_a_rise_of_Å": 0.62, "as_H_comes_clear": {"angle_from_the_normal_deg": 28, "kinetic_energy_of_its_sideways_motion_eV": 0.05, "kinetic_energy_of_the_slab_eV": 0.03, "largest_move_of_an_atom_of_the_slab_Å": 0.07}}, "least_energy_of_a_particle_that_could_give_the_kick": {"about": "By the kinematics of one elastic head-on collision, from the r²SCAN threshold. They hold only for one direct hit from behind the atom, as by an electron that has crossed a thin foil, and aren't thresholds for a plasma's ions.", "an_ion_eV": {"He": 5.64, "Ne": 20.0, "Ar": 37.8, "Kr": 77.2, "Xe": 120.0}, "an_electron_keV": 1.66}, "tests_of_the_method": {"The frozen removal energy in r²SCAN on a Γ-centred 3×3 mesh": {"eV": 3.52, "difference_eV": 0.0, "difference_%": 0.0}}, "structure": {"about": "In Å, with atoms counted from 0.", "cell": [[10.872, 0.0, 0.0], [0.0, 10.872, 0.0], [0.0, 0.0, 24.9]], "symbols": ["Si", "Si", "Si", "Si", "Si", "Si", "Si", "Si", "Si", "Si", "Si", "Si", "Si", "Si", "Si", "Si", "H", "H", "H", "H", "H", "H", "H", "H", "H", "H", "H", "H", "H", "H", "H", "H", "Si", "Si", "Si", "Si", "Si", "Si", "Si", "Si", "Si", "Si", "Si", "Si", "Si", "Si", "Si", "Si", "Si", "Si", "Si", "Si", "Si", "Si", "Si", "Si", "Si", "Si", "Si", "Si", "Si", "Si", "Si", "Si", "Si", "Si", "Si", "Si", "Si", "Si", "Si", "Si", "Cl", "Cl", "Cl", "H", "H", "H", "H", "Cl"], "positions": [[5.436, 5.436, 2.928], [8.154, 8.154, 2.928], [5.436, 0.0, 2.928], [8.154, 2.718, 2.928], [0.0, 5.436, 2.928], [2.718, 8.154, 2.928], [0.0, 0.0, 2.928], [2.718, 2.718, 2.928], [9.513, 6.795, 4.287], [1.359, 9.513, 4.287], [9.513, 1.359, 4.287], [1.359, 4.077, 4.287], [4.077, 6.795, 4.287], [6.795, 9.513, 4.287], [4.077, 1.359, 4.287], [6.795, 4.077, 4.287], [4.622, 4.638, 2.007], [6.25, 6.233, 2.007], [7.356, 7.339, 2.007], [8.951, 8.968, 2.007], [4.644, 10.056, 2.0], [6.227, 0.815, 2.0], [7.338, 1.927, 2.0], [8.969, 3.509, 2.0], [0.791, 6.251, 2.0], [10.08, 4.62, 2.0], [3.533, 8.945, 2.0], [1.903, 7.362, 2.0], [0.814, 0.798, 2.007], [10.057, 10.074, 2.007], [1.92, 1.904, 2.007], [3.515, 3.532, 2.007], [8.173, 5.417, 5.643], [0.026, 8.128, 5.644], [8.132, 0.022, 5.644], [10.848, 2.742, 5.643], [2.696, 5.457, 5.644], [5.413, 8.177, 5.643], [2.737, 10.853, 5.643], [5.461, 2.692, 5.644], [1.361, 6.793, 7.087], [4.076, 9.515, 7.076], [1.357, 1.362, 6.923], [4.078, 4.075, 6.916], [6.793, 6.797, 6.923], [9.514, 9.511, 6.916], [6.796, 1.357, 7.087], [9.51, 4.078, 7.076], [-0.005, 5.431, 8.48], [2.722, 8.159, 8.479], [-0.004, -0.003, 8.237], [2.722, 2.722, 8.238], [5.432, 5.432, 8.237], [8.157, 8.158, 8.237], [5.432, 10.867, 8.481], [8.158, 2.722, 8.48], [4.157, 6.732, 9.725], [6.858, 9.431, 9.725], [3.996, 1.422, 9.725], [6.732, 4.158, 9.724], [9.431, 6.857, 9.724], [1.296, 9.594, 9.724], [9.594, 1.296, 9.725], [1.421, 3.996, 9.725], [3.22, 4.933, 10.919], [5.943, 7.645, 10.963], [2.211, 0.506, 10.964], [4.931, 3.223, 10.916], [7.646, 5.944, 10.962], [10.369, 8.656, 10.918], [8.659, 10.367, 10.917], [0.509, 2.209, 10.962], [10.856, 8.169, 12.869], [2.742, 5.413, 12.873], [5.421, 2.734, 12.865], [2.598, 0.12, 12.349], [0.125, 2.592, 12.348], [5.557, 8.031, 12.348], [8.03, 5.558, 12.348], [-2.703, -0.014, 12.867]], "held_atoms": [0, 1, 2, 3, 4, 5, 6, 7, 8, 9, 10, 11, 12, 13, 14, 15, 16, 17, 18, 19, 20, 21, 22, 23, 24, 25, 26, 27, 28, 29, 30, 31], "kicked_atoms": [75], "direction_of_the_kick": [0, 0, 1], "moves_of_over_0.2_Å_by_the_end_of_the_trial_at_3.722_eV": {"H 75": [-0.35, 0.35, 2.28]}}, "run_times": ["r²SCAN relaxation in VASP (80 atoms): 219 s on 32 vCPUs (Intel Xeon).", "single point in VASP (r²SCAN), 6 runs (79 to 80 atoms): 62 to 404 s each on 32 vCPUs (AMD EPYC).", "single points of a free atom or molecule in VASP, in several spin states (r²SCAN) (1 atoms): 19 s on 16 vCPUs (Intel Xeon).", "a leg of a r²SCAN trajectory in VASP, 3 runs (80 atoms): 1,576 to 2,290 s each on 32 vCPUs (AMD EPYC, Intel Xeon).", "single points in VASP (r²SCAN, r²SCAN+rVV10, PBEsol, RPBE), 2 runs (79 to 80 atoms): 163 to 273 s each on 32 vCPUs (Intel Xeon).", "single points of a free atom or molecule in VASP, in several spin states (r²SCAN, r²SCAN+rVV10, PBEsol, RPBE) (1 atoms): 44 s on 16 vCPUs (Intel Xeon).", "r²SCAN single point in VASP, with Bader's charges by critic2 (80 atoms): 112 s on 32 vCPUs (AMD EPYC).", "single points in VASP (r²SCAN, HSE06), 2 runs (79 to 80 atoms): 565 to 1,100 s each on 32 vCPUs (AMD EPYC, Intel Xeon).", "single points of a free atom or molecule in VASP, in several spin states (r²SCAN, HSE06) (1 atoms): 64 s on 16 vCPUs (AMD EPYC)."]}